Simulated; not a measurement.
{"formula": "ThAl", "space_group": "Cmcm", "property": "electric field gradients and quadrupole couplings", "method": {"name": "r²SCAN", "program": "dft", "known_error": "These runs use the DFT code's usual PAW data, as the ground state did."}, "notes": ["The gradients are for atoms at rest. Vzz is the tensor's principal value of largest size. A coupling is the size of eQVzz/h, for the isotope's tabulated quadrupole moment Q (Stone, IAEA, INDC(NDS)-0833, 2021).", "Spin–orbit coupling is left out, which can move the gradients at and beside Th. In our tests it moved some heavy elements' by next to nothing, and Bi's in Bi₂Se₃ by over half.", "We haven't compared a gradient at Th with measurement, so the known error doesn't cover it.", "The gradients are those of the magnetic state, whose order, uneven filling of the orbitals or slight distortion can give a site a gradient or an asymmetry that the structure's symmetry forbids. Where it makes a site's atoms differ, the largest is given. An NQR line leaves out the hyperfine field of that order, which would split it."], "caution": "Some of these results are doubtful; see the notes after them.", "structure": {"cell": {"a": 4.455, "b": 11.514, "c": 4.213}, "sites": [["Th", "4c", 0, 0.144, 0.25], ["Al", "4c", 0, 0.4306, 0.25]], "relaxed_in": "r²SCAN", "starting_structure": "a calculated one from the Materials Project"}, "values": {"sites": {"Th": {"Vzz_1e21_V_per_m2": 5.7, "asymmetry": 0.94, "isotope": "229Th", "quadrupole_coupling_size_MHz": 429, "highest_NQR_line_MHz": 115}, "Al": {"Vzz_1e21_V_per_m2": 0.62, "asymmetry": 0.08, "Vzz_axis": "along c", "isotope": "27Al", "quadrupole_coupling_size_MHz": 2.2, "highest_NQR_line_MHz": 0.66}}}, "ground_state": {"method": "r²SCAN", "program": "dft", "energy_above_hull_meV_per_atom": 14, "magnetic_order": "antiferromagnetic"}, "notes_on_the_results": {"notes": ["By Löwdin's projections in the DFT code, Al's p orbital along the axis of Vzz holds 0.72 electrons, and the two across it 0.81 each on average. These counts move charge from anions to cations, so they compare only between sites with like neighbours, and to about 0.03 electron. In our tests an imbalance of under 0.2 electron followed the gradient poorly.", "At Th, a coarser mesh of k-points may change the gradient by up to a quarter, or by 0.04 × 10²¹ V/m² where it is small.", "Where the asymmetry is near 1, Vzz's sign and axis say little.", "The remaining notes are on the crystal's structure and ground state.", "DFT often gives a metal weak moments that the real one lacks, so this one's may not be real."]}, "run_times": {"this_property": ["r²SCAN single point with electric field gradients (8 atoms, 1,820 k-points, spin-polarised): 2.2 min on 16 vCPUs (Intel Xeon).", "r²SCAN single point with electric field gradients on a coarser k-mesh as a check (8 atoms, 880 k-points, spin-polarised): 2.3 min on 4 vCPUs (Intel Xeon).", "r²SCAN single point, 2 runs (8 atoms, 972 k-points, spin-polarised): 37 to 40 s each on 16 vCPUs (AMD EPYC).", "Together these used 66 vCPU-minutes."]}}